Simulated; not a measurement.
{"material": "amorphous SiO₂/largely crystalline HfO₂ with an oxide layer of 50% Lu and 50% Y", "family": "dipole layers between amorphous silica and largely crystalline hafnia", "design": {"dopant": "Lu", "codopant": "Y", "share": 50}, "added_cations_1e14_per_cm2": {"Lu": 3.63, "Y": 3.63}, "method": "Learned potentials made this structure. NEP89 quenched the two films, and PET-MAD relaxed them, and then, with every mass set to 25 u, melted the middle of the stack at 5000 K, held it at 3200 K for 4.5 ps, cooled it to 1400 K in 9 ps and then to 100 K, and relaxed it. r²SCAN at 500 eV (PAW, Γ point, dipole correction) then relaxed it for up to 12 steps, towards 0.12 eV/Å. Atoms tagged 0 stayed where the potentials put them, and those tagged 2 moved as one body. The undoped stacks' and crystalline oxides' values were calculated beforehand in the DFT code, with the same PAW files. A threshold shift is the vacuum step of a blank, which is the same stack with a layer of HfO₂, less this stack's.", "check_against_measurements": "This method missed its check: for six elements, differences between mean shifts were 0.32 V off, where 0.25 was allowed and predicting no change gives 0.44. That supports a large change's direction, and not its size. The other quantities are unchecked. No measured shift was compared for Lu. Measured with Y alone, in other stacks: −0.14 V for 0.1 nm of its oxide, and −0.22 V for 0.7 nm (Zheng et al., IEEE Transactions on Electron Devices, 2022).", "limits": "There is no silicon channel, gate metal or fixed charge, and the layer was put at the interface by hand. The potentials have no explicit long-range electrostatics. PET-MAD's energies favour large dipoles more than r²SCAN's do, so it probably exaggerates differences between layers. The slab's free faces can set its gap. The melt's height is fixed by an assumed volume for each oxide, which the added thickness mostly repeats.", "note": "This is one small glass. Its step scatters from glass to glass by 0.6 to 1.2 V, depending on the layer, so only the mean of many is a prediction. A state's shares are as the DFT code divides it among the atoms, and another division would give other shares.", "zero_of_the_shifts": "The blank only adds HfO₂ to HfO₂, which should shift nothing, yet its vacuum step lies 0.26 ± 0.05 V from that of the stack with no layer, for an unknown cause. So the zero of these shifts is unsure by about that much, and those from the blank were mostly more negative than the measured ones.", "threshold_shift_of_all_cells_V": {"mean": -0.373, "standard_error": 0.077, "cells": 128, "mean_from_the_stack_with_no_layer": -0.108}, "r2SCAN": {"vacuum_step_hafnia_less_silica_eV": -1.721, "slab_gap_eV": 3.941, "highest_filled_state_shares": {"Si": 0.0, "O": 0.87, "Hf": 0.01, "Lu": 0.1, "Y": 0.02}, "lowest_empty_state_shares": {"Si": 0.0, "O": 0.39, "Hf": 0.6, "Lu": 0.0, "Y": 0.0}, "threshold_shift_V": -0.584, "largest_force_left_eV_per_angstrom": 0.094, "dopants": {"Lu": {"effective_coordination_number": 5.15, "oxygen_bond_angstrom": 2.202, "share_of_its_oxygens_on_Si": 0.32, "share_of_its_oxygens_on_Hf": 0.58}, "Y": {"effective_coordination_number": 5.15, "oxygen_bond_angstrom": 2.279, "share_of_its_oxygens_on_Si": 0.33, "share_of_its_oxygens_on_Hf": 0.56}}, "Si_O_Si_bridges": 44, "oxygens_on_one_Si": 8, "O_O_bonds": 0}, "structure_from_the_learned_potentials": {"cell_angstrom": [10.5, 10.5, 29.0], "elements": "Si O Si Si Si O O Si O O Si O O O O O Si O Si O O O O Si O Si Si O O O O Si O O O Si Si Si O O O Si Si Si Si O Si O O O O O O Si O O Si O O O O O O O O O Si O O Si O O Hf Hf O O O O Hf O Hf O O O O O O O Hf O O O O Hf Hf O O O Hf Hf O O Hf Hf O O O Hf O O O O O O O Hf Hf O Hf O O O O O O O O Hf O Hf O Hf Hf O O Hf O Hf O Hf O Hf Hf O O O Lu Lu Y O Lu Y O Lu O O O O O Y O Y O O", "tags": "00010100000110000111010101100011010000111011011010101100001101001110101121222121112211121121222212212221221122112221221111221112121121122122111111111111111111111111", "positions_angstrom": [[4.517, 4.554, 6.129], [3.075, 4.313, 6.822], [4.161, 9.939, 6.146], [0.601, 8.741, 11.626], [8.043, 7.101, 6.212], [4.106, 0.482, 10.208], [4.951, 3.144, 5.472], [3.866, 0.668, 8.627], [1.1, 3.578, 8.489], [8.564, 9.489, 8.577], [5.426, 1.963, 6.489], [9.468, 0.601, 10.696], [10.051, 2.233, 12.648], [9.339, 2.092, 8.217], [1.422, 2.11, 6.382], [8.844, 5.83, 5.615], [1.598, 0.598, 6.962], [0.384, 10.036, 12.662], [3.355, 9.947, 11.269], [7.357, 9.663, 10.988], [9.036, 8.365, 6.274], [3.807, 3.722, 13.61], [6.899, 2.22, 7.055], [6.81, 6.925, 13.384], [2.257, 0.732, 8.441], [5.504, 5.338, 11.128], [8.764, 9.716, 10.157], [7.51, 6.721, 7.709], [4.508, 1.939, 7.843], [8.569, 0.456, 6.32], [2.817, 8.018, 13.443], [4.035, 7.547, 12.537], [5.689, 4.797, 7.236], [1.458, 3.006, 14.663], [2.621, 10.382, 5.927], [6.006, 6.187, 8.008], [9.541, 4.578, 6.331], [8.461, 1.982, 6.836], [4.398, 8.719, 11.463], [5.784, 5.936, 9.609], [9.842, 8.594, 10.622], [9.264, 9.726, 7.11], [2.212, 3.883, 13.575], [0.328, 6.163, 13.487], [1.624, 3.633, 6.936], [2.245, 0.1, 17.956], [9.748, 0.705, 12.312], [5.227, 0.574, 5.674], [5.416, 3.756, 11.278], [0.638, 4.596, 6.071], [1.611, 3.664, 12.051], [5.017, 7.252, 7.287], [4.168, 6.135, 11.744], [7.256, 9.746, 12.643], [9.304, 4.631, 7.964], [4.519, 5.859, 5.138], [5.155, 7.275, 5.661], [0.322, 10.137, 7.155], [1.97, 7.785, 17.89], [5.917, 10.344, 13.299], [6.736, 7.377, 5.277], [0.557, 7.324, 12.39], [4.384, 8.617, 5.239], [4.37, 9.854, 7.785], [1.958, 9.183, 10.835], [9.88, 3.645, 10.44], [10.485, 3.63, 11.945], [8.979, 3.137, 5.814], [1.788, 5.473, 13.919], [10.008, 3.449, 8.849], [3.163, 0.415, 12.537], [9.968, 4.941, 12.788], [3.69, 2.905, 22.342], [1.932, 6.629, 19.675], [8.933, 1.494, 21.857], [3.692, 1.533, 23.816], [1.943, 4.023, 22.04], [5.365, 7.694, 17.986], [0.191, 2.908, 22.337], [7.201, 2.601, 20.204], [5.481, 1.154, 19.723], [0.222, 5.466, 19.928], [5.439, 1.494, 21.856], [3.688, 6.792, 23.787], [3.638, 5.475, 20.064], [0.163, 2.612, 20.274], [6.777, 9.056, 16.153], [1.945, 9.28, 22.028], [5.285, 6.632, 19.744], [1.756, 2.638, 18.298], [7.191, 4.353, 23.861], [0.221, 0.141, 19.605], [3.687, 4.35, 23.862], [0.194, 8.163, 22.308], [5.439, 5.501, 23.426], [8.939, 4.02, 22.045], [5.428, 10.343, 17.988], [3.696, 9.589, 23.846], [8.944, 0.238, 23.434], [3.677, 9.25, 18.288], [5.438, 4.021, 22.05], [0.193, 4.353, 23.855], [7.193, 8.159, 22.312], [3.789, 3.911, 18.616], [0.19, 6.793, 23.78], [5.436, 6.748, 21.834], [3.7, 2.623, 20.174], [9.115, 6.806, 19.711], [5.448, 9.277, 22.031], [1.943, 6.752, 21.83], [3.728, 0.085, 19.928], [4.111, 6.034, 15.911], [7.188, 1.535, 23.818], [0.195, 9.59, 23.846], [0.193, 1.534, 23.807], [8.965, 1.171, 19.683], [3.695, 8.16, 22.31], [7.188, 6.793, 23.789], [7.224, 3.64, 18.332], [3.887, 8.984, 16.052], [8.534, 5.186, 18.671], [5.507, 2.468, 18.18], [8.935, 6.749, 21.831], [7.197, 9.59, 23.851], [5.66, 4.971, 18.717], [6.002, 2.286, 14.478], [3.675, 7.987, 20.035], [1.942, 5.501, 23.419], [8.889, 7.712, 17.836], [7.188, 2.907, 22.343], [0.237, 7.955, 20.137], [7.238, 9.182, 18.167], [8.94, 5.501, 23.421], [0.924, 10.444, 15.756], [7.189, 7.687, 20.021], [5.446, 0.239, 23.435], [1.946, 1.496, 21.855], [0.147, 3.958, 18.598], [8.943, 9.278, 22.029], [1.946, 0.239, 23.432], [2.083, 5.132, 18.242], [1.927, 1.213, 19.744], [5.273, 7.62, 15.883], [7.182, 0.004, 19.867], [7.011, 6.332, 14.882], [8.752, 10.43, 17.919], [2.124, 1.847, 16.253], [5.665, 0.441, 15.477], [5.275, 4.111, 15.376], [9.046, 2.613, 18.245], [2.427, 9.891, 14.396], [0.256, 9.501, 17.608], [6.719, 5.909, 12.144], [8.721, 5.892, 16.357], [3.676, 0.926, 15.182], [7.257, 4.247, 16.454], [3.617, 3.513, 16.65], [7.699, 8.237, 13.115], [10.495, 4.811, 16.78], [4.886, 2.058, 12.634], [10.275, 6.687, 14.908], [1.88, 5.962, 16.224], [5.275, 7.52, 13.662], [8.435, 0.264, 13.128]]}, "structure_after_r2SCAN": {"cell_angstrom": [10.5, 10.5, 29.0], "elements": "Si O Si Si Si O O Si O O Si O O O O O Si O Si O O O O Si O Si Si O O O O Si O O O Si Si Si O O O Si Si Si Si O Si O O O O O O Si O O Si O O O O O O O O O Si O O Si O O Hf Hf O O O O Hf O Hf O O O O O O O Hf O O O O Hf Hf O O O Hf Hf O O Hf Hf O O O Hf O O O O O O O Hf Hf O Hf O O O O O O O O Hf O Hf O Hf Hf O O Hf O Hf O Hf O Hf Hf O O O Lu Lu Y O Lu Y O Lu O O O O O Y O Y O O", "tags": "00010100000110000111010101100011010000111011011010101100001101001110101121222121112211121121222212212221221122112221221111221112121121122122111111111111111111111111", "positions_angstrom": [[4.517, 4.554, 6.129], [3.075, 4.313, 6.822], [4.161, 9.939, 6.146], [0.716, 8.735, 11.506], [8.043, 7.101, 6.212], [4.201, 0.457, 10.176], [4.951, 3.144, 5.472], [3.866, 0.668, 8.627], [1.1, 3.578, 8.489], [8.564, 9.489, 8.577], [5.426, 1.963, 6.489], [9.556, 0.605, 10.661], [10.176, 2.21, 12.624], [9.339, 2.092, 8.217], [1.422, 2.11, 6.382], [8.844, 5.83, 5.615], [1.598, 0.598, 6.962], [0.518, 10.009, 12.56], [3.471, 9.859, 11.177], [7.434, 9.686, 10.959], [9.036, 8.365, 6.274], [3.985, 3.667, 13.459], [6.899, 2.22, 7.055], [7.016, 6.877, 13.221], [2.257, 0.732, 8.441], [5.633, 5.228, 11.076], [8.838, 9.727, 10.133], [7.51, 6.721, 7.709], [4.508, 1.939, 7.843], [8.569, 0.456, 6.32], [3.003, 7.917, 13.385], [4.197, 7.459, 12.442], [5.689, 4.797, 7.236], [1.634, 3.037, 14.521], [2.621, 10.382, 5.927], [6.006, 6.187, 8.008], [9.541, 4.578, 6.331], [8.461, 1.982, 6.836], [4.495, 8.61, 11.326], [5.83, 5.901, 9.59], [9.928, 8.598, 10.544], [9.264, 9.726, 7.11], [2.397, 3.854, 13.394], [0.564, 6.16, 13.34], [1.624, 3.633, 6.936], [2.548, 0.084, 17.766], [9.879, 0.683, 12.27], [5.227, 0.574, 5.674], [5.582, 3.647, 11.205], [0.638, 4.596, 6.071], [1.731, 3.606, 11.904], [5.017, 7.252, 7.287], [4.313, 6.014, 11.724], [7.41, 9.708, 12.606], [9.304, 4.631, 7.964], [4.519, 5.859, 5.138], [5.155, 7.275, 5.661], [0.322, 10.137, 7.155], [2.289, 7.771, 17.67], [6.062, 10.252, 13.277], [6.736, 7.377, 5.277], [0.741, 7.294, 12.216], [4.384, 8.617, 5.239], [4.37, 9.854, 7.785], [2.067, 9.157, 10.7], [9.893, 3.625, 10.44], [10.598, 3.597, 11.898], [8.979, 3.137, 5.814], [2.023, 5.452, 13.717], [10.008, 3.449, 8.849], [3.307, 0.301, 12.461], [10.145, 4.935, 12.737], [4.004, 2.894, 22.109], [2.238, 6.618, 19.445], [9.247, 1.483, 21.624], [4.006, 1.522, 23.584], [2.257, 4.012, 21.807], [5.668, 7.694, 17.792], [0.505, 2.897, 22.105], [7.497, 2.595, 19.968], [5.79, 1.162, 19.499], [0.525, 5.462, 19.717], [5.753, 1.483, 21.623], [4.002, 6.782, 23.554], [3.95, 5.468, 19.824], [0.464, 2.609, 20.051], [7.08, 9.047, 15.982], [2.259, 9.269, 21.795], [5.597, 6.614, 19.523], [2.056, 2.634, 18.092], [7.505, 4.342, 23.628], [0.528, 0.143, 19.404], [4.001, 4.34, 23.63], [0.508, 8.152, 22.076], [5.753, 5.49, 23.193], [9.253, 4.009, 21.813], [5.735, 10.342, 17.798], [4.011, 9.578, 23.614], [9.258, 0.227, 23.201], [3.981, 9.248, 18.101], [5.752, 4.01, 21.817], [0.507, 4.342, 23.622], [7.507, 8.148, 22.08], [4.104, 3.916, 18.384], [0.504, 6.782, 23.547], [5.75, 6.737, 21.601], [4.025, 2.62, 19.937], [9.424, 6.787, 19.493], [5.762, 9.266, 21.798], [2.257, 6.742, 21.597], [4.044, 0.077, 19.733], [4.408, 6.052, 15.768], [7.502, 1.524, 23.585], [0.509, 9.58, 23.614], [0.507, 1.523, 23.574], [9.267, 1.163, 19.461], [4.009, 8.149, 22.077], [7.502, 6.782, 23.556], [7.533, 3.619, 18.078], [4.209, 9.025, 15.881], [8.824, 5.165, 18.473], [5.815, 2.448, 17.908], [9.249, 6.738, 21.598], [7.511, 9.579, 23.619], [5.981, 4.954, 18.507], [6.219, 2.26, 14.342], [3.984, 7.971, 19.825], [2.256, 5.49, 23.186], [9.196, 7.695, 17.624], [7.502, 2.896, 22.11], [0.546, 7.951, 19.892], [7.554, 9.162, 17.98], [9.254, 5.49, 23.188], [1.186, 10.445, 15.607], [7.501, 7.681, 19.803], [5.76, 0.228, 23.202], [2.26, 1.486, 21.622], [0.444, 3.95, 18.391], [9.257, 9.267, 21.796], [2.26, 0.228, 23.199], [2.37, 5.111, 18.042], [2.236, 1.204, 19.525], [5.576, 7.63, 15.705], [7.482, -0.003, 19.668], [7.245, 6.326, 14.73], [9.057, 10.412, 17.731], [2.371, 1.864, 16.057], [5.882, 0.455, 15.424], [5.562, 4.131, 15.148], [9.352, 2.593, 18.018], [2.698, 9.819, 14.314], [0.551, 9.468, 17.436], [6.893, 5.809, 12.037], [9.017, 5.894, 16.167], [3.908, 0.951, 14.978], [7.566, 4.23, 16.218], [3.885, 3.543, 16.422], [7.908, 8.185, 12.967], [10.776, 4.806, 16.583], [5.03, 1.943, 12.566], [10.57, 6.721, 14.764], [2.191, 5.921, 16.021], [5.494, 7.49, 13.496], [8.584, 0.217, 13.105]]}, "run_times": ["melt and quench of 2 cells with the learned potential PET-MAD, 64 runs (164 atoms): 2,047 to 5,212 s each on 4 vCPUs (AMD EPYC, Intel Xeon).", "r²SCAN relaxation, 128 runs (164 atoms): 135 to 1,045 s each on 16 vCPUs (AMD EPYC, Intel Xeon).", "HSE06 single point, 4 runs (164 atoms): 810 to 1,024 s each on 16 vCPUs (Intel Xeon)."]}